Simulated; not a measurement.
{"fragment": "SiH3SiHSiH3", "formula": "Si3H7", "covered_by": "N(CH3)2*, 5 in the cell, or 4.0 a nm²", "face": "tetragonal WSi₂(112)", "about": "Part of a network of reactions for the thermal atomic layer deposition of WSi2 on itself. The slab was cut from the crystal at rev-vdW-DF2's lattice (a = 3.226, c = 7.858 Å), and is 8.4 Å thick, with its lowest 57% of atoms held and Si outermost. In rev-vdW-DF2 it had the lowest surface energy of 19 endings of 9 low-index faces that aren't polar, each in its smallest cell, at chemical potentials midway between those of the film's equilibria with its two neighbouring solids. In rev-vdW-DF2's tests of this slab with Cl, CO and an adatom, a finer k-mesh than the energies' moved an energy of adsorption by up to 0.005 eV (0.3%), a wider cell (where the site was the same) by 0.04 eV (2.4%), and more held layers by 0.09 eV (5.5%), where the percentages are of those energies' mean size. Its outer atoms shift off their symmetric places, in patterns that lie within 0.02 eV a cell of one another. The film is taken to be this form of the crystal, though it may grow in another, or be amorphous.", "method": "Plane-wave PAW DFT in our DFT code. rev-vdW-DF2 made the structures and vibrations, from starts that learned potentials proposed, and r²SCAN+rVV10, optB88-vdW and RPBE are single points on those structures. optB88-vdW is close kin to rev-vdW-DF2, so their agreement shows little. RPBE has no dispersion, so it binds large fragments too weakly, to the slab and to each other. A star marks what is adsorbed. Energies are electronic, with no zero-point energy unless they say so. PET-MAD ran with D3 dispersion. The slab is W24Si60, with its lowest 48 atoms held, in a cell of 1.24 nm² by 27.5 Å, with a dipole correction. Its k-mesh is 2×2 shifted for structures and 3×3 for energies, which are extrapolated from a Gaussian smearing of 0.2 eV. Each energy had a search for lower electronic states. rev-vdW-DF2's also tested for a magnet, and the other methods have spin only where it found one. In a bond or a structure the slab's atoms are marked (s) and the layer's (l), and z is from the slab's highest atom under the layer alone. Atoms count as bonded within 1.22 times the sum of their covalent radii plus 0.1 Å, and hollows of different stacking aren't told apart. Wavenumbers are with the slab held still, so by the reduced mass the stretch of a bond to one of its atoms is too low, by up to about half where that atom is much the lighter. The layer is held still too, so the stretch of a heavy atom's bond to one of its light atoms can be several times too low. The layer's copies are spectators, and whatever the equation names is added to them. Every structure has that same count, which stay whole on the slab but are arranged anew, and its energy is taken against the layer alone, as its own search arranged it, which needn't be the lowest way. What is added can squeeze the spectators into the rest of a small cell, which can cost more than on a wide face at this coverage. Only a metal atom that is added, bare or in a complex, may bond to spectators, and not if one of its ligands is their like. Any other bond to one counts as another species, and so as another step. Whether such a layer would form, or last at a process's temperature, isn't tested here.", "the_layer_alone_in_rev-vdW-DF2": {"copies_by_their_bonds": {"N to 1 Si": 5}}, "known_errors": ["Against 9 binding energies of H, O and small molecules on Ru, Rh and Ir, derived from measurements, the mean absolute error was 0.33 eV (29% of the mean size) in rev-vdW-DF2, 0.49 (43%) in r²SCAN+rVV10, 0.33 (29%) in optB88-vdW and 0.29 (25%) in RPBE. In rev-vdW-DF2, all of them were too strong. RPBE's error is mostly that of NH₃ and two alkanes, which it binds too weakly or not at all. In rev-vdW-DF2, 7 differences between them of over 0.2 eV (0.61 on average) were 25% off, and 100% had the right sign. So rev-vdW-DF2 missed our pass mark (0.2 eV and 25%, with differences under 50% off and 85% right in sign). Trends between faces are barely tested. No measured case had a halogen, a precursor or a large ligand, or was on Mo or a compound.", "That check is of clean faces. Among spectators only two values were checked, water's binding among O on Ru and CO's barrier to burning among O on Rh (with 0.44 of a layer, against the measured 0.5), and the mean absolute error was 0.18 eV (20% of the mean size) in rev-vdW-DF2, 0.33 (37%) in r²SCAN+rVV10, 0.18 (21%) in optB88-vdW and 0.27 (30%) in RPBE. These are too few for a pass.", "A lower arrangement may exist. A fragment that is no step's reactant has seldom had such a start.", "Of 161 random states and tops on covered faces, a search twice as long from another seed found one lower by over 0.1 eV for 29 (18%), by 1.12 eV at most, and only a higher one for 25. It found one for 1 of the 2 that had none.", "In 14 random cases with no spin in the narrower cells, VASP's r²SCAN+rVV10 gave the saddles' heights over their two ends within 0.008 eV of this program's on average (1.0% of their mean size), and 0.04 eV at worst."], "search": "The learned potential PET-MAD relaxed 68 starts, and then 32 changes to the lowest. Some were set aside, as one of the slab's atoms left its site (4 starts); it bonded to a spectator (2 starts). Another learned potential relaxed the lowest again. DFT relaxed 5 of the proposed structures.", "reaction": "3 SiH4(g) → SiH3SiHSiH3* + 2.5 H2(g)", "its_energy_eV": {"covered": {"rev-vdW-DF2": -0.1, "r²SCAN+rVV10": -0.17, "optB88-vdW": -0.2, "RPBE": 1.7, "range": "1.90 eV, 350% of their mean size (0.10 eV without RPBE)", "signs": "differ, but only by RPBE's"}, "clean": {"rev-vdW-DF2": -1.13, "r²SCAN+rVV10": -1.15, "optB88-vdW": -1.16, "RPBE": -0.31}}, "rise_from_the_clean_face_eV": {"rev-vdW-DF2": 1.03, "r²SCAN+rVV10": 0.98, "optB88-vdW": 0.96, "RPBE": 2.01, "range": "1.05 eV, 84% of their mean size (0.07 eV without RPBE)", "signs": "agree"}, "in_rev-vdW-DF2": {"bonded": "Si to 1 Si", "bonded_on_the_clean_face": "Si to 1 Si", "bonds_to_the_slab_Å": {"Si5–Si(s)": [2.4]}, "own_bonds_Å": {"Si1–H2": 1.5, "Si1–H3": 1.5, "Si1–H4": 1.5, "Si1–Si5": 2.37, "Si5–H6": 1.5, "Si5–Si7": 2.35, "Si7–H8": 1.49, "Si7–H9": 1.49, "Si7–H10": 1.49}, "bader_charge_e": -0.1, "bader_charges_e": {"Si1": 1.86, "Si5": 0.64, "Si7": 1.91}, "work_function_eV": {"the_layer_alone": 3.69, "with_it": 4.06}, "wavenumbers_cm-1": "67 85 115 128 138 168 180 219 353 403 416 454 494 507 552 648 680 831 855 886 916 922 959 2111 2113 2117 2138 2146 2152 2158", "to_the_nearest_spectators_Å": ["H6–H(l) 2.15", "Si5–H(l) 2.79", "Si7–N(l) 3.20"], "structure_Å": "Si1 0.00 0.00 4.36; H2 0.82 0.75 5.37; H3 -1.44 0.24 4.69; H4 0.28 -1.45 4.57; Si5 0.59 0.95 2.28; H6 2.08 0.81 2.23; Si7 0.17 3.18 2.91; H8 -1.10 3.24 3.69; H9 0.07 4.11 1.75; H10 1.20 3.66 3.87; Si(s) 0.09 0.56 -0.03; H(l) 3.29 -0.78 3.03; H(l) -2.14 1.51 2.06; N(l) 3.02 4.03 1.73"}, "run_times": ["a search for a fragment's layers with the learned potential PET-MAD (165 atoms): 5,395 s on 16 vCPUs (AMD EPYC).", "anneals by molecular dynamics, and relaxations with a learned potential, and not DFT (129 atoms): 86 s on one shared H100.", "relaxations with a learned potential, and not DFT, 2 runs (129 to 139 atoms): 1 to 2 s each on one shared H100.", "rev-vdW-DF2 relaxation of a slab in our DFT code, 10 runs (129 to 139 atoms): 134 to 743 s each on 16 vCPUs (AMD EPYC, Intel Xeon).", "rev-vdW-DF2 single point on a slab in our DFT code, with a search for lower electronic states, 4 runs (129 to 139 atoms): 40 to 583 s each on 16 vCPUs (AMD EPYC, Intel Xeon).", "a search for a fragment's poses with the learned potential PET-MAD (94 atoms): 392 s on 16 vCPUs (AMD EPYC).", "a search for a fragment's poses among spectators with the learned potential PET-MAD (139 atoms): 1,106 s on 16 vCPUs (Intel Xeon).", "r²SCAN+rVV10 single point on a slab in our DFT code, with a search for lower electronic states, 2 runs (129 to 139 atoms): 128 to 343 s each on 16 vCPUs (AMD EPYC, Intel Xeon).", "optB88-vdW single point on a slab in our DFT code, with a search for lower electronic states, 2 runs (129 to 139 atoms): 52 to 108 s each on 16 vCPUs (AMD EPYC, Intel Xeon).", "RPBE single point on a slab in our DFT code, with a search for lower electronic states, 2 runs (129 to 139 atoms): 35 to 114 s each on 16 vCPUs (AMD EPYC).", "rev-vdW-DF2 force constants of an adsorbate by finite differences in our DFT code, 2 runs (139 atoms): 339 to 466 s each on 16 vCPUs (AMD EPYC)."]}